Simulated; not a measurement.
{"formula": "CaNi4Sn2", "space_group": "I4/mcm", "property": "dilute substitutional solute", "of": {"solute": "Al"}, "method": {"name": "r²SCAN supercell, relaxed in a fixed cell and corrected for its strain", "program": "dft", "known_error": "In pure non-magnetic metals, plain r²SCAN missed 22 measured heats of solution by 0.13 eV on average and up to 0.5, 32 changes of volume by 0.6 Å³ and up to 3.8, with transition metals' the worst, and 18 bindings with a vacancy by 0.07 eV and up to 0.2, and all three heats at saturation were 0.3 to 0.7 eV too high; no compound was checked."}, "notes": ["One atom of Al took the place of one of Sn or Ni or Ca in a supercell of 56 atoms that repeats every 10.8 Å, and the atoms were relaxed in the fixed cell. Each of three unlike sites was calculated.", "The values leave out spin–orbit coupling."], "caution": "Some of these results are doubtful; see the notes after them.", "structure": {"cell": {"a": 7.652, "c": 7.774}, "sites": [["Ca", "4a", 0, 0, 0.25], ["Ni", "16l", 0.1388, 0.6388, 0.1645], ["Sn", "8h", 0.341, 0.841, 0]], "relaxed_in": "r²SCAN", "starting_structure": "a calculated one from the Materials Project"}, "values": {"replaces": "Sn", "heat_of_solution_from_its_element_eV": -1.04, "chemical_potential_of_the_replaced_atom_for_that_heat_from_its_element_eV": -0.72, "heat_of_solution_at_saturation_eV": 0.66, "change_of_volume_Å3_per_solute_atom": -6.9}, "ground_state": {"method": "r²SCAN", "program": "dft", "energy_above_hull_meV_per_atom": 0, "magnetic_order": "none"}, "notes_on_the_results": {"notes": ["Its heat of solution on Sn is −1.04 eV, counted from fcc Al (space group Fm-3m), so dissolving it gives off heat. That is for the growth of the host that favours the solute most, with a chemical potential, counted from the element at 0 K, of −0.72 eV for Sn, in equilibrium with elemental Ni and solid CaSn from the Materials Project. The heat would be −0.27 eV on Ni and 0.58 eV on Ca, in the growth that favours each. So those differences needn't be site preferences. The Al prefers the site of Sn to that of Ni by 0.83 eV where the host is grown poorest in Sn, the site of Sn to that of Ni by 0.48 eV where it is poorest in Ni, and the site of Sn to that of Ni by 0.66 eV where it is poorest in Ca. At saturation the heat on Sn is 0.66 eV, with chemical potentials, counted from the elements at 0 K, of −1.70 eV for Al and −0.72 eV for Sn, in equilibrium with elemental Ni, solid Ni₃Al from the Materials Project and solid CaSn from the Materials Project. The higher the heat at saturation, the less dissolves.", "With the Al on Sn, relaxing moves the nearest atoms: 8 Ni by between 0.24 Å inwards and 0.02 Å outwards. The Al ends 0.18 Å off the site, and as nearest neighbours has 8 Ni at 2.45 to 2.55 Å. By the cell's stress and the host's bulk modulus, each atom of Al would shrink the crystal by 6.9 Å³, or 43% of a mean atom's volume. For the fixed cell's strain, 0.01 eV has been taken off its energy there. This state has no moments, and no run started with one on the solute.", "On Ni the Al would change the volume by +6.9 Å³, and has 5 Ni at 2.40 to 2.82 Å and 4 Sn at 2.72 to 2.75 Å. On Ca it would change the volume by −5.5 Å³, ends 0.62 Å off the site, and has 6 Ni at 2.33 to 2.64 Å.", "No site between the atoms was calculated. Each cell was relaxed again after the Al had been pushed 0.3 Å off its place, so that no symmetry could hold it. That lowered the cell's energy by 0.19 eV for the lone Al on Ca, and the results above are for that form. A lower form may still have been missed. Zero-point motion and the entropy of vibrations are left out."]}, "run_times": {"this_property": ["Choice of a supercell: 2 s on 16 vCPUs (AMD EPYC).", "r²SCAN single point, 14 runs: from 47 s (56 atoms, 16 k-points, spin-polarised) to 6.5 min (56 atoms, 200 k-points) on 16 vCPUs (AMD EPYC), summing to 37 min.", "r²SCAN relaxation in a fixed cell, 10 runs (56 atoms, 16 k-points): from 28 s (4 steps) to 3.5 min (12 steps) on 16 vCPUs, summing to 11 min.", "Together these used 13 vCPU-hours.", "Its runs, timed or not, include those on the perfect crystal, but not any shared ones behind its elements' energies and its competing phases."]}}